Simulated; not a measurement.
{"formula": "NaNpSn2Cl8", "space_group": "P-1", "property": "magnetic ground state among collinear orders", "method": {"name": "r²SCAN+U (U = 1 eV on Np)", "program": "dft", "known_error": "Our tests don't give its error for the magnetic order of a compound of Np or Pu, and it can choose the wrong order, or give one to a crystal that really has none."}, "notes": ["The moments are spins alone, and a site's is that within a sphere whose radius is about 0.4 of its atom's shortest bond.", "The values with spin–orbit coupling rest on a further run, with no atom moved and the spins started along c. All the others leave it out. A small change in an actinide's spin doesn't show that the coupling matters little.", "The moments on neptunium are the spins alone, without the orbital moment, which opposes the spin and is usually as large or larger. The real moments on neptunium, and their order, may be quite different, or they may vanish.", "With spin–orbit coupling a gap in r²SCAN+U is usually too narrow, so it needn't be nearer the real one than the gap without."], "caution": "Some of these results are doubtful; see the notes after them.", "values": {"magnetic_order": "ferromagnetic", "kind_of_order_is_decided_in_this_method": false, "net_moment_μB_per_formula_unit": 4.0, "magnetisation_T": 0.13, "site_moments_μB": {"Np": 3.71}, "with_spin_orbit": {"sizes_of_spin_moments_μB": {"Np": 3.58}, "net_spin_moment_μB_per_formula_unit": 3.88}, "without_it_on_the_same_k_points": {"sizes_of_spin_moments_μB": {"Np": 3.71}, "net_spin_moment_μB_per_formula_unit": 4.0}, "list_of_orders": [{"order": "spins opposed in all of the Np–Np pairs at 6.23 Å, all at 6.64 Å and none at 8.78 Å", "energy_meV_per_magnetic_atom": -2.6}, {"order": "spins opposed in all of the Np–Np pairs at 6.23 Å, none at 6.64 Å and all at 8.78 Å", "energy_meV_per_magnetic_atom": -2.4}, {"order": "spins opposed in none of the Np–Np pairs at 6.23 Å, all at 6.64 Å and none at 8.78 Å", "energy_meV_per_magnetic_atom": -2.2}, {"order": "spins opposed in none of the Np–Np pairs at 6.23 Å, none at 6.64 Å and all at 8.78 Å", "energy_meV_per_magnetic_atom": -1.5}, {"order": "parallel spins", "energy_meV_per_magnetic_atom": 0}]}, "structure": {"cell": {"a": 6.235, "b": 6.635, "c": 8.781, "alpha": 89.59, "beta": 90.59, "gamma": 89.64}, "sites": [["Na", "1a", 0, 0, 0], ["Np", "1b", 0, 0, 0.5], ["Sn", "2i", 0.4863, 0.5011, 0.2386], ["Cl", "2i", 0.2067, 0.8174, 0.7459], ["Cl", "2i", 0.2562, 0.8764, 0.2616], ["Cl", "2i", 0.2497, 0.3367, 0.5449], ["Cl", "2i", 0.2753, 0.3352, 0.9618]], "relaxed_in": "r²SCAN+U (U = 1 eV on Np)", "starting_structure": "a calculated one from the Alexandria database"}, "ground_state": {"method": "r²SCAN+U", "program": "dft", "energy_above_hull_meV_per_atom": 55}, "notes_on_the_results": {"notes": ["By their coarse meshes of k-points, the list's energies can be several meV off.", "The magnetic order is undecided, since the lowest states are too close to rank with confidence. One of them has opposed spins and no net moment, and the values are for another.", "This is the lowest state found from eight collinear starts. The list's distances and energies, per Np, are from rougher runs with fewer k-points, on the structure relaxed from parallel spins. With the full k-points, and relaxed only where that promised a gain, the best other state lies within 0.1 meV per Np of it. The gap depends on the order: in r²SCAN+U and on the same k-points, another state, with opposed spins and no net moment, has a gap that is 0.08 eV wider. The list leaves out further states, from −1.3 up.", "The electrons with a U may settle in several states, and this is the lowest that a search found in this cell."]}}